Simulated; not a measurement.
{"subject": "Diffusion of one Hf adatom on Pd(111)", "series": ["Adatoms on Pd(111), in which the adatom changes", "Hf adatoms on metals' close-packed faces, in which the substrate's metal changes"], "substrate": "The cell has Pd₆₄ and one adatom, in 10.96 × 10.96 Å at 60°, and is 22.1 Å high. It was cut from the fcc crystal (a = 3.875 Å in PBEsol), with close-packed rows along x, and its lowest 32 atoms are held. The clean slab was relaxed in each semilocal method, also from one random shake, which found nothing lower by over 0.02 eV. No other reconstruction was tried, whatever the real face does.", "method": {"PBEsol": "Plane-wave PAW in the DFT code, with a cutoff of 420 eV (the middle of a smooth one), 3 × 3 k-points centred on Γ, Gaussian smearing of 0.15 eV extrapolated to zero, and a dipole correction. Sites and saddles were run without spin, unless a test of each found a lower magnetic state. Each site and saddle is converged to 0.03 eV/Å on DFT's own forces, and each saddle's DFT curvature along its path is negative or nearly zero, unless a doubt says otherwise. Forces had an SCF tolerance of 1e-6 eV an atom, which is looser than the default. Each energy had the default, and the program's search for lower electronic states. In a magnetic slab that search keeps the order of the slab's moments.", "r²SCAN+rVV10": "Converged in the same way at its own lattice constant (+0.4%), with a cutoff of 450 eV. Its points began at PBEsol's, and it had no search of its own for other sites or paths.", "RPBE": "Converged in the same way at its own lattice constant (+2.7%), with a cutoff of 420 eV. Its points began at PBEsol's, and it had no search of its own for other sites or paths.", "search": "The learned potential PET-MAD-S v1.6.0 and then PET-OMat-S v1.0.0, corrected to this case's 8 PBEsol points, proposed the structures. From 6 unlike places it found 2 sites and traced 2 paths between sites, and 4 exchanges with one surface atom, of which DFT followed the lowest if it came within about 0.6 eV of the hops. Every energy here is DFT's, but which sites a saddle joins, and the stability of each point in other directions, rest on that corrected potential. An exchange that DFT didn't follow can still end far below the adatom's lowest site.", "left_out": "The energies have no zero-point or thermal part, and no spin–orbit coupling. The cell is neutral, and the surface has no defects but those named."}, "known_errors": ["Against 87 measured barriers on flat faces, mostly of metals, r²SCAN+rVV10's median error is 26% (0.08 eV), more often too high than too low, which misses our mark of 20%. Between cases that share an adatom or a substrate and differ by over 0.1 eV, it has the right order in 169 of 186 pairs, with a mean error of 47% of the mean difference. The measurements have errors too, and those of different laboratories sometimes differ severalfold. On the 67 that all three have, the median errors are 25% in r²SCAN+rVV10, 26% in PBEsol and 19% in RPBE.", "Against 26 measured adsorption energies of metal atoms, nearly all on metals, r²SCAN+rVV10's median error is 26% (0.53 eV; always guessing the measured median gives 15%), and it binds too strongly in 21. That misses our mark of 10%.", "A harder search from other starts, begun on another potential, was made for 24 random cases of this sort. It changed none of 31 barriers by over 0.03 eV, and 2 more had a value in only one of the searches. Rearranged structures are only met by chance, and it met one over 0.1 eV below the usual search's lowest in 1 of those cases. In one its lowest site was 1.6 eV (20%) higher.", "In 15 random cases on flat metals, two more layers with a finer k-mesh and more vacuum changed barriers by a mean of 0.01 eV (2% of their mean size) and at most 0.03 eV, and adsorption energies by a mean of 0.04 eV (1% or less of their mean size) and at most 0.14 eV. In 1 case the larger cell gave no barrier. In one more the two cells' lowest sites were unlike structures, 2.8 eV apart.", "In 11 random cases on flat metals, a wider cell changed barriers by a mean of 0.01 eV (3% of their mean size) and at most 0.07 eV, and adsorption energies by a mean of 0.04 eV (1% of their mean size) and at most 0.11 eV. In one more the two cells' lowest sites were unlike structures, 1.1 eV apart."], "meanings": "An adsorption energy is from the clean slab and the free atom, and is negative where the atom binds. A barrier for hopping is the highest saddle on the lowest route that was found from the adatom's lowest site to a copy of it, less that site's energy. A structure counts as rearranged, and not as a site, if an atom of the slab has left its place, or if the adatom lies over 2 Å below where it would touch the slab from above (by covalent radii).", "doubts": ["Some of these results are doubtful; see the notes after them."], "energies_eV": {"barrier for hopping, in the easiest direction": {"PBEsol": 0.126, "r²SCAN+rVV10": 0.104, "RPBE": 0.085}, "adsorption energy": {"PBEsol": -8.259, "r²SCAN+rVV10": -7.753, "RPBE": -6.83}}, "agreement_between_methods": ["The barrier for hopping spans 0.041 eV among these 3 methods, or 39% of their mean size.", "The adsorption energy spans 1.429 eV among these 3 methods, or 19% of their mean size.", "They agree on the sign of each energy that more than one of them gives."], "rates_per_second": {"about": "At 25, 100, 250 and 400 °C, for crossing one copy of that saddle from the site that its barrier counts from, by transition-state theory with no tunnelling or recrossing. Every method takes PBEsol's prefactors, which treat the adatom alone, on a held slab, as a quantum harmonic oscillator. The prefactors haven't been checked against measurements, and an error of 0.1 eV in a barrier changes a rate 49-fold at 25 °C and 5.6-fold at 400 °C.", "hopping, in the easiest direction": {"prefactor": "2.2e12, 2.2e12, 2.2e12, 2.2e12 (from vibrations of 2.7, 2.7 and 5.1 THz at the site, and 3.4 and 5.0 THz across the saddle)", "note": "The barrier is under 3 kT from 100 °C in RPBE, and from 250 °C in PBEsol and r²SCAN+rVV10. The motion is then no longer by separate hops, and the rate is only a scale.", "PBEsol": "1.6e10, 4.3e10, 1.3e11, 2.5e11", "r²SCAN+rVV10": "3.8e10, 8.6e10, 2.2e11, 3.6e11", "RPBE": "8.0e10, 1.6e11, 3.3e11, 5.0e11", "fastest_over_slowest": "4.9, 3.6, 2.5, 2"}}, "routes_in_PBEsol": {"barrier for hopping, in the easiest direction": "Routes of this height span the whole plane. On the corrected potential one of them has 2 moves, of 1.6 and 1.6 Å, and advances by (-2.7, 0.0) Å."}, "sites_and_saddles_in_PBEsol": {"lowest site": {"place": "an hcp hollow (above an atom of the second layer)", "nearest_neighbours_A": "3 Pd at 2.38", "height_over_the_clean_slab's_outermost_atom_A": 1.7, "most_displaced_atom_of_the_slab": "Pd, by 0.12 Å", "adatom's_Bader_charge_e": 1.36, "adatom's_Hirshfeld_moment_muB": 0.0, "change_in_the_work_function_eV": -1.1, "atoms_around_the_adatom_A": "Hf 0.00 0.00 0.00; Pd 0.00 -1.69 -1.67; Pd 1.47 0.85 -1.67; Pd -1.47 0.85 -1.67; Pd 2.75 -1.58 -1.65; Pd -2.75 -1.58 -1.65; Pd 0.00 3.17 -1.65; Pd 0.00 0.00 -3.91"}, "saddle of the hop": {"energy_over_the_lowest_site_eV": 0.126, "place": "0.3 Å from a bridge", "nearest_neighbours_A": "2 Pd at 2.34, 1 Pd at 2.54", "height_over_the_clean_slab's_outermost_atom_A": 1.68, "most_displaced_atom_of_the_slab": "Pd, by 0.19 Å", "adatom's_Bader_charge_e": 1.37, "adatom's_Hirshfeld_moment_muB": 0.0, "change_in_the_work_function_eV": -1.06, "adatom's_rough_share_of_the_motion_along_the_path": 0.75, "atoms_around_the_adatom_A": "Hf 0.00 0.00 0.00; Pd -1.04 -1.20 -1.72; Pd 0.52 1.50 -1.72; Pd 1.77 -1.03 -1.49; Pd -2.22 1.28 -1.53; Pd 3.22 1.34 -1.66; Pd 0.45 -3.46 -1.66; Pd -0.93 0.53 -3.89"}, "other site 1": {"energy_over_the_lowest_site_eV": 0.084, "place": "an fcc hollow (above no atom of the second layer)", "nearest_neighbours_A": "3 Pd at 2.38", "height_over_the_clean_slab's_outermost_atom_A": 1.72, "most_displaced_atom_of_the_slab": "Pd, by 0.12 Å", "adatom's_Bader_charge_e": 1.35, "adatom's_Hirshfeld_moment_muB": 0.0, "change_in_the_work_function_eV": -1.09, "atoms_around_the_adatom_A": "Hf 0.00 0.00 0.00; Pd 1.47 -0.85 -1.67; Pd -1.47 -0.85 -1.67; Pd 0.00 1.69 -1.67; Pd -2.75 1.59 -1.68; Pd 2.75 1.59 -1.68; Pd 0.00 -3.17 -1.68"}}, "clean_surface": {"work_function_eV": {"PBEsol": 5.4, "r²SCAN+rVV10": 5.29, "RPBE": 5.04}, "top_layer's_d_band_centre_from_the_Fermi_level_eV": {"PBEsol": {"Pd": -1.79}}, "largest_Hirshfeld_moment_of_an_atom_muB": {"PBEsol": 0.0, "r²SCAN+rVV10": 0.5, "RPBE": 0.41}}, "free_atom": {"moment_muB": {"PBEsol": 2.0, "r²SCAN+rVV10": 2.0, "RPBE": 2.0}}, "notes_on_the_results": {"doubts": ["The clean slab is magnetic in r²SCAN+rVV10 (up to 0.50 μB on an atom) and RPBE (up to 0.41 μB on an atom), but not in PBEsol. That magnetism may be an error of the functional, which its values then carry."]}, "run_times": ["r²SCAN+rVV10 relaxation of a bulk metal in the DFT code (1 atoms): 9 s on 8 vCPUs (AMD EPYC).", "r²SCAN+rVV10 relaxation of a clean slab (64 atoms): 696 s on 16 vCPUs (AMD EPYC).", "PBEsol relaxation of a bulk metal in the DFT code (1 atoms): 7 s on 8 vCPUs (AMD EPYC).", "PBEsol relaxation of a clean slab, 2 runs (64 atoms): 76 to 222 s each on 16 vCPUs (AMD EPYC).", "search for sites and paths on the learned potential PET-MAD-S v1.6.0 (65 atoms): 175 s on 8 vCPUs (Intel Xeon).", "PBEsol single points that steer the search in the DFT code, 2 runs (65 atoms): 17 to 18 s each on one H100.", "search for sites and paths on the learned potential PET-OMat-S v1.0.0, corrected to the DFT points so far, 2 runs (65 atoms): 84 to 100 s each on 8 vCPUs (AMD EPYC, Intel Xeon).", "PBEsol points that settle a minimum, and its search for lower states, in the DFT code, 2 runs (65 atoms): 26 to 30 s each on one H100.", "PBEsol points that settle a saddle, and its search for lower states, in the DFT code (65 atoms): 28 s on one H100.", "PBEsol single point of a clean slab, with the search for lower states, in the DFT code (64 atoms): 229 s on 16 vCPUs (AMD EPYC).", "PBEsol states of a free atom in the DFT code (1 atoms): 22 s on 8 vCPUs (AMD EPYC).", "PBEsol single points for the adatom's vibrations in the DFT code, 2 runs (65 atoms): 17 to 19 s each on one H100.", "r²SCAN+rVV10 single point of a clean slab, with the search for lower states, in the DFT code (64 atoms): 250 s on 16 vCPUs (AMD EPYC).", "r²SCAN+rVV10 states of a free atom in the DFT code (1 atoms): 61 s on 8 vCPUs (AMD EPYC).", "r²SCAN+rVV10 points that settle a minimum, and its search for lower states, in the DFT code, 2 runs (65 atoms): 32 to 36 s each on one H100.", "r²SCAN+rVV10 points that settle a saddle, and its search for lower states, in the DFT code (65 atoms): 53 s on one H100.", "RPBE relaxation of a bulk metal in the DFT code (1 atoms): 12 s on 8 vCPUs (AMD EPYC).", "RPBE relaxation of a clean slab, 2 runs (64 atoms): 30 to 203 s each on 16 vCPUs (AMD EPYC).", "RPBE single point of a clean slab, with the search for lower states, in the DFT code (64 atoms): 193 s on 16 vCPUs (AMD EPYC).", "RPBE states of a free atom in the DFT code (1 atoms): 27 s on 8 vCPUs (AMD EPYC).", "RPBE points that settle a minimum, and its search for lower states, in the DFT code, 2 runs (65 atoms): 32 s each on one H100.", "RPBE points that settle a saddle, and its search for lower states, in the DFT code (65 atoms): 38 s on one H100."]}